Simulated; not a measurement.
{"formula": "MoMn3Pd12", "space_group": "P4/mmm", "property": "electric field gradients and quadrupole couplings", "method": {"name": "r²SCAN", "program": "our DFT code", "known_error": "In our tests on 74 crystals, none a known magnet or with a U, 83 quadrupole couplings lay typically 10% from the measured ones, but small ones can be far off, and in four salts with nearly degenerate d orbitals Fe's Mössbauer splittings were mostly 1.6 to 3 times too large."}, "notes": ["The gradients are for atoms at rest. Vzz is the tensor's principal value of largest size. A coupling is the size of eQVzz/h, for the isotope's tabulated quadrupole moment Q (Stone, IAEA, INDC(NDS)-0833, 2021). A site's number counts its element's sites in the structure's order.", "The gradients are those of the magnetic state, whose order, uneven filling of the orbitals or slight distortion can give a site a gradient or an asymmetry that the structure's symmetry forbids. Where it makes a site's atoms differ, the largest is given. An NQR line leaves out the hyperfine field of that order, which would split it.", "The remaining notes are on the crystal's structure and ground state.", "r²SCAN can give a metal moments that are too large, or that the real one lacks, and can choose the wrong order."], "caution": "Some of these results are doubtful; see the notes after them.", "structure": {"cell": {"a": 3.896, "c": 15.662}, "sites": [["Mo", "1a", 0, 0, 0], ["Mn", "1b", 0, 0, 0.5], ["Mn", "2g", 0, 0, 0.2534], ["Pd", "1c", 0.5, 0.5, 0], ["Pd", "1d", 0.5, 0.5, 0.5], ["Pd", "2h", 0.5, 0.5, 0.2485], ["Pd", "4i", 0, 0.5, 0.1215], ["Pd", "4i", 0, 0.5, 0.3752]], "relaxed_in": "r²SCAN", "starting_structure": "a calculated one from the Alexandria database"}, "values": {"sites": {"Mo": {"Vzz_1e21_V_per_m2": 1.52, "asymmetry": 0.0, "isotope": "95Mo", "quadrupole_coupling_size_MHz": 0.811, "highest_NQR_line_MHz": 0.243}, "Mn1": {"Vzz_1e21_V_per_m2": -0.06, "asymmetry": 0.0, "Vzz_axis": "along c", "isotope": "55Mn", "quadrupole_coupling_size_MHz": 0.458, "highest_NQR_line_MHz": 0.137}, "Mn2": {"Vzz_1e21_V_per_m2": 0.49, "asymmetry": 0.0, "Vzz_axis": "along c", "isotope": "55Mn", "quadrupole_coupling_size_MHz": 3.89, "highest_NQR_line_MHz": 1.17}, "Pd1": {"Vzz_1e21_V_per_m2": -7.72, "asymmetry": 0.0, "isotope": "105Pd", "quadrupole_coupling_size_MHz": 123, "highest_NQR_line_MHz": 37.0}, "Pd2": {"Vzz_1e21_V_per_m2": -1.94, "asymmetry": 0.0, "isotope": "105Pd", "quadrupole_coupling_size_MHz": 31.0, "highest_NQR_line_MHz": 9.29}, "Pd3": {"Vzz_1e21_V_per_m2": -3.24, "asymmetry": 0.0, "isotope": "105Pd", "quadrupole_coupling_size_MHz": 51.7, "highest_NQR_line_MHz": 15.5}, "Pd4": {"Vzz_1e21_V_per_m2": -6.09, "asymmetry": 0.18, "isotope": "105Pd", "quadrupole_coupling_size_MHz": 97.2, "highest_NQR_line_MHz": 29.0}, "Pd5": {"Vzz_1e21_V_per_m2": -2.41, "asymmetry": 0.45, "isotope": "105Pd", "quadrupole_coupling_size_MHz": 38.5, "highest_NQR_line_MHz": 11.1}}}, "ground_state": {"method": "r²SCAN", "program": "our DFT code", "energy_above_hull_meV_per_atom": 8, "magnetic_order": "ferromagnetic", "kind_of_order_is_decided_in_this_method": false}, "notes_on_the_results": {"notes": ["At Mn1, a coarser mesh of k-points changes the gradient by 50%.", "By Löwdin's projections, Mn1's d orbitals hold 5.44 electrons, and dxy + dx²−y² − (dxz + dyz)/2 − dz² is −0.01, with z along the axis of Vzz; Mn2's d orbitals hold 5.41 electrons, and dxy + dx²−y² − (dxz + dyz)/2 − dz² is +0.01, with z along the axis of Vzz. These counts move charge from anions to cations, so they compare only between sites with like neighbours, and to about 0.03 electron. A positive imbalance makes Vzz more positive, but uneven p orbitals, which aren't counted, often outweigh it.", "The gradient at Pd1, Pd2, Pd3, Pd4 and Pd5 is what is left of large parts that cancel. In our repeats of gradients over 0.3 × 10²¹ V/m² that passed our other checks, our DFT code's and VASP's sizes differed by over a quarter at 3 of 36 sites of Pd and 12 of 55 of Pt.", "At Mo, Pd1, Pd2, Pd3, Pd4 and Pd5, a coarser mesh of k-points may change the gradient by up to a quarter, or by 0.04 × 10²¹ V/m² where it is small.", "The remaining notes are on the crystal's structure and ground state.", "The magnetic order is undecided, since the lowest states are too close to rank with confidence."]}, "run_times": {"this_property": ["Our DFT code, r²SCAN single point with electric field gradients, 2 runs (16 atoms, spin-polarised): 67 s (392 k-points) and 85 s (768 k-points) on 16 vCPUs.", "Our DFT code, r²SCAN single point (16 atoms, 1,152 k-points, spin-polarised): 2.0 min on 16 vCPUs (AMD EPYC).", "Together these used 73 vCPU-minutes."]}}